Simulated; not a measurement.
{"formula": "PrCrB4", "space_group": "Pbam", "property": "relaxed structure and formation energy", "method": {"name": "r²SCAN", "program": "our DFT code", "known_error": "On magnetic metals in our tests, it missed measured formation enthalpies by 0.08 eV per atom and volumes by 2% on average. Its competing phases and elements may have used one too. Put on one zero, their energies agreed within 0.13 meV per atom in nine of ten, but about one magnetic run in fifty ended in another state."}, "notes": ["A learned potential took the relaxation's first steps, and DFT finished it. No distortion of lower symmetry was looked for, except any that an order of spins or orbitals brings, so the crystal may be unstable against one.", "The hull is built from a list of measured and predicted phases of these elements, in the same method. Most of those were relaxed by a learned potential and then loosely by DFT, which in a few left the potential's cell as it was.", "The states at the Fermi level are averaged over about 0.1 eV.", "A label such as B1 counts that element's sites, in the structure's order.", "Our list of phases has no other structure of this formula, so none was compared.", "Pr is calculated as trivalent, with its 4f electrons held in the core, so their moment and levels are left out. Its PAW file is pslibrary's, regenerated with an added f projector that was set by agreement with VASP.", "Holding 4f in the core leaves false steps in formation energy from one lanthanide to the next. The energy above the hull mostly cancels these steps. r²SCAN puts the magnetic metals Cr, Fe and Co too low in energy beside many of their compounds, so one that has been made can seem unstable, most of all where that element is among its competing phases. In our tests, the formation energies of CoSb, Co₂P, Zr₂Co, HfCo₂, FeGe, FeSi and Cr₃Si lay about 0.1 to 0.2 eV per atom above measured ones, but those of Pt's alloys with Cr or Fe (CrPt₃, FePt, FePt₃ and Fe₃Pt) lay about as far below. A frozen 4f shell overstates the lanthanides' contraction. In our r²SCAN tests against measured cells, insulators' volumes were typically 2% too large with Pr or Nd and 1 to 2% too small with Dy to Tm, against 0.5% too large with Y, La or Lu.", "r²SCAN can give a metal moments that are too large, or that the real one lacks, and can choose the wrong order."], "values": {"formation_energy_eV_per_atom": -0.524, "energy_above_hull_meV_per_atom": 0, "band_gap_eV": 0.0, "states_at_fermi_level_per_eV_per_atom": 0.06, "unenhanced_sommerfeld_coefficient_mJ_per_K2_per_mol_of_atoms": 0.13, "density_g_per_cm3": 6.09, "volume_Å3_per_atom": 10.73, "magnetic_order_without_4f_moments": "antiferromagnetic", "kind_of_order_is_decided_in_this_method": true, "net_moment_without_4f_moments_μB_per_formula_unit": 0.0, "dimensions_of_bonding": 3, "is_polar": false, "nearest_neighbours_Å": {"B–B": 1.72, "Cr–B": 2.34, "Pr–B": 2.73}, "neighbours": {"Pr": "14 B at 2.73 to 2.83 Å, 4 Cr (2 at 3.14, 1 at 3.16 and 1 at 3.17 Å) and 5 Pr (2 at 3.59, 2 at 3.82 and 1 at 3.87 Å)", "Cr": "10 B (6 at 2.34 and 4 at 2.36 Å), 1 Cr at 2.45 Å and 4 Pr (2 at 3.14, 1 at 3.16 and 1 at 3.17 Å)", "B1": "3 B (1 at 1.76, 1 at 1.83 and 1 at 1.96 Å), 2 Cr at 2.36 Å and 4 Pr (2 at 2.76 and 2 at 2.83 Å)", "B2": "3 B (1 at 1.72 and 2 at 1.76 Å), 4 Cr at 2.34 Å and 2 Pr at 2.73 Å", "B3": "3 B (1 at 1.76, 1 at 1.83 and 1 at 1.91 Å), 2 Cr at 2.36 Å and 4 Pr (2 at 2.79 and 2 at 2.82 Å)", "B4": "3 B (2 at 1.83 and 1 at 1.96 Å), 2 Cr at 2.34 Å and 4 Pr (2 at 2.79 and 2 at 2.82 Å)"}, "lowest_mixture_of_other_formulas": [{"formula": "Pr2B5", "space_group": "C2/c", "share_of_atoms": 0.389, "formation_energy_eV_per_atom": -0.545, "structure_is_from": "the Materials Project"}, {"formula": "CrB", "space_group": "I4_1/amd", "share_of_atoms": 0.333, "formation_energy_eV_per_atom": -0.424, "structure_is_from": "the Materials Project"}, {"formula": "PrB4", "space_group": "P4/mbm", "share_of_atoms": 0.278, "formation_energy_eV_per_atom": -0.604, "structure_is_from": "the Materials Project"}], "energy_above_that_mixture_meV_per_atom": -3}, "structure": {"cell": {"a": 6.087, "b": 11.78, "c": 3.59}, "sites": [["Pr", "4g", 0.1216, 0.1518, 0], ["Cr", "4g", 0.124, 0.4181, 0], ["B", "4h", 0.0249, 0.6874, 0.5], ["B", "4h", 0.1108, 0.5449, 0.5], ["B", "4h", 0.1431, 0.9671, 0.5], ["B", "4h", 0.2242, 0.8178, 0.5]], "relaxed_in": "r²SCAN", "before_relaxation": {"source": "a calculated one from the Materials Project", "space_group": "Pbam", "cell": {"a": 6.056, "b": 11.716, "c": 3.571}, "sites": [["Pr", "4g", 0.1236, 0.1515, 0], ["Cr", "4g", 0.1191, 0.4227, 0], ["B", "4h", 0.0222, 0.6879, 0.5], ["B", "4h", 0.1108, 0.5455, 0.5], ["B", "4h", 0.1419, 0.9671, 0.5], ["B", "4h", 0.2245, 0.8193, 0.5]]}}, "notes_on_the_results": {"notes": ["The formation energy is relative to double hcp Pr, antiferromagnetic bcc Cr and α-rhombohedral B.", "The relaxed crystal is itself among the listed phases, one from the Materials Project, and the Materials Project or the COD lists a sample in its space group.", "It has no gap, as the valence and conduction bands overlap, by at least 0.26 eV."]}, "run_times": {"relaxation_and_ground_state": ["The learned potential PET-OMat, first guess at the structure, which DFT may not use (24 atoms): 12 s on 4 vCPUs (Intel Xeon).", "Our DFT code, r²SCAN single point, 2 runs (24 atoms, spin-polarised): 22 s (32 k-points) and 29 s (48 k-points) on 4 vCPUs (AMD EPYC).", "Our DFT code, r²SCAN single point, 26 runs: from 7 s (24 atoms, 180 k-points, light settings) to 61 s (48 atoms, 96 k-points, spin-polarised, light settings) on 16 vCPUs (AMD EPYC), summing to 12 min.", "Our DFT code, r²SCAN relaxation, 9 runs (spin-polarised): from 27 s (24 atoms, 162 k-points, 6 steps) to 76 s (48 atoms, 90 k-points, 7 steps) on 16 vCPUs, summing to 7.4 min.", "Our DFT code, r²SCAN single point with band energies, 3 runs (24 atoms, 360 k-points, spin-polarised): from 40 s (bands at 18 k-points) to 90 s (bands at 180 k-points) on 16 vCPUs (AMD EPYC), summing to 2.9 min.", "Together these used 6.0 vCPU-hours."]}}